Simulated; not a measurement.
{"formula": "Tl3CrNp3Se8", "space_group": "R-3m", "property": "magnetic ground state among collinear orders", "method": {"name": "r²SCAN+rVV10", "program": "dft", "known_error": "On compounds of Ce, Yb and the actinides in our tests, it told rightly whether a magnet has a net moment or is an antiferromagnet in 29 of 41, and gave moments to 30 of 43 that have no magnetic order."}, "notes": ["The moments are spins alone, and a site's is that within a sphere whose radius is about 0.4 of its atom's shortest bond.", "A label such as Se1 counts that element's sites, in the structure's order.", "The values with spin–orbit coupling rest on a further run, with no atom moved and the spins started along c. All the others leave it out. A small change in an actinide's spin doesn't show that the coupling matters little.", "A partly filled 5f shell has several states in r²SCAN, and a calculation can end in one that is up to 0.1 eV per atom above the lowest, with another gap and another ranking of the magnetic orders.", "The moments on neptunium are the spins alone, without the orbital moment, which opposes the spin and is usually as large or larger. The real moments on neptunium, and their order, may be quite different, or they may vanish.", "The fillings of the 5f orbitals in these states weren't compared, so some of the difference between them may not be a coupling of the spins.", "Plain r²SCAN's moments in the antiferromagnetic metals that we tested were about right where the measured ones are large, but 1 to 2 μB too high where those are about 2 μB or less. Plain r²SCAN also gives moments, small or large, to many metals that have no magnetic order.", "r²SCAN puts the filled 5f levels of neptunium too high and the empty ones too low, which can close a gap.", "Without a U, r²SCAN+rVV10 can turn an insulating sulfide or selenide with moments into a metal, as r²SCAN did GaV₄S₈ in our tests, though most such metals had no gap in HSE06 either."], "caution": "Some of these results are doubtful; see the notes after them.", "structure": {"cell": {"a": 8.136, "c": 23.466}, "sites": [["Tl", "9d", 0.5, 0, 0.5], ["Cr", "3a", 0, 0, 0], ["Np", "9e", 0.5, 0, 0], ["Se", "6c", 0, 0, 0.2624], ["Se", "18h", 0.1542, 0.8458, 0.0648]], "relaxed_in": "r²SCAN+rVV10", "starting_structure": "a calculated one from the Alexandria database"}, "values": {"magnetic_order": "antiferromagnetic", "kind_of_order_is_decided_in_this_method": true, "net_moment_μB_per_formula_unit": 0.0, "site_moments_μB": {"Cr": [3.09, -3.09], "Np": [3.49, -3.49], "Se1": [0.06, -0.06], "Se2": [0.09, -0.09]}, "with_spin_orbit": {"sizes_of_spin_moments_μB": {"Cr": 3.1, "Np": 3.33}}, "without_it_on_the_same_k_points": {"sizes_of_spin_moments_μB": {"Cr": 3.09, "Np": 3.49}}, "list_of_orders": [{"order": "the ground state's order (spins opposed in none of the Cr–Np pairs at 4.05 Å and all at 8.19 Å)", "energy_meV_per_magnetic_atom": -119}, {"order": "spins opposed in all of the Cr–Np pairs at 4.05 Å and none at 8.19 Å", "energy_meV_per_magnetic_atom": -112}, {"order": "Cr opposed to Np (spins opposed in all of the Cr–Np pairs at 4.05 Å and all at 8.19 Å)", "energy_meV_per_magnetic_atom": -110}, {"order": "spins opposed in 1/3 of the Cr–Np pairs at 4.05 Å and 1/3 at 8.19 Å", "energy_meV_per_magnetic_atom": -101}, {"order": "parallel spins", "energy_meV_per_magnetic_atom": 0}]}, "ground_state": {"method": "r²SCAN+rVV10", "program": "dft", "energy_above_hull_meV_per_atom": 56}, "notes_on_the_results": {"notes": ["By their coarse meshes of k-points, the list's energies can be several meV off.", "Spins are parallel out to 8.14 Å, and opposed in all of the Cr–Np pairs at 8.17 Å and in all of the Np–Np pairs at 8.17 Å. The spins form alternating (001) layers, 7.8 Å apart.", "This is the lowest state found from seven collinear starts. The list's distances and energies, per Cr or Np atom, are from rougher runs with fewer k-points, on the structure relaxed from parallel spins. With the two compared states relaxed and with the full k-points, this state lies 147 meV per Cr or Np atom below parallel spins. The list leaves out further states, from −91 up.", "The Cr ions lie on a symmetry axis and, by a rough count from the net moment, may have their d level partly filled, and no run started from a Jahn–Teller distortion that alternates from ion to ion. So r²SCAN+rVV10 could have missed a gap that needs such a distortion, or an order of the orbitals or charges."]}}